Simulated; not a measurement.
{"formula": "Mg2CrNb2O8", "space_group": "C2/c", "property": "magnetocrystalline anisotropy and orbital moments", "method": {"name": "r²SCAN with spin–orbit coupling, in the projected form, by second variation, without the spins' canting", "program": "dft", "known_error": "Our tests hardly cover such a crystal, and so don't give its error. r²SCAN has no unique form for spins that can tilt. On 60 random magnets with small cells, in the DFT code but with older PAW data and coarser k-meshes, the spin–orbit part in its multicollinear form, which we trust less, differed from the projected form's by a median of 21%, and had the other sign for 6."}, "notes": ["Spin–orbit coupling is added to the collinear state by second variation. In r²SCAN the spin moments within atomic spheres are Cr ±2.97 μB. This calculation leaves out the U, so its moments and gap differ from the ground state's. Without spin–orbit coupling, and on a rough k-mesh, the gap is about 0.5 eV.", "The anisotropy is for 0 K, and includes the dipolar energy. We haven't tested the orbital moments against measurements.", "The remaining notes are on the crystal's structure and ground state.", "In our tests on oxides, the gap in r²SCAN with a U missed measured ones by 0.5 eV on average, and was about as often too wide as too narrow.", "r²SCAN+U can choose the wrong magnetic order, or give one to a crystal that really has none."], "caution": "Some of these results are doubtful; see the notes after them.", "structure": {"cell": {"a": 19.036, "b": 5.975, "c": 5.13, "beta": 90.6}, "sites": [["Mg", "8f", 0.2291, 0.1407, 0.2468], ["Cr", "4e", 0, 0.1491, 0.25], ["Nb", "8f", 0.1167, 0.3349, 0.7414], ["O", "8f", 0.0583, 0.1323, 0.5774], ["O", "8f", 0.0719, 0.3882, 0.0745], ["O", "8f", 0.1878, 0.3969, 0.4528], ["O", "8f", 0.1909, 0.1451, 0.8816]], "relaxed_in": "r²SCAN+U (U = 1 eV on Cr)", "starting_structure": "a calculated one from the Materials Project"}, "values": {"anisotropy_constant_MJ_per_m3": 0.016, "anisotropy_energy_meV_per_magnetic_atom": 0.015, "easy_axis": "[−0.34 0 1]", "hard_axis": "[0.21 0 1]", "direction_is_clear_of_the_known_error": false, "orbital_moments_μB": {"spins along [−0.34 0 1]": {"Cr": -0.031, "Nb": -0.002}, "spins along b": {"Cr": -0.028, "Nb": -0.002}}}, "ground_state": {"method": "r²SCAN+U", "program": "dft", "energy_above_hull_meV_per_atom": 61, "magnetic_order": "antiferromagnetic"}, "notes_on_the_results": {"notes": ["In the calculated order, spins are opposed in all of the Cr–Cr pairs at 3.12 Å. The real crystal's pattern can be another.", "These values may be far off, even in sign, since it is an insulator whose Cr has 4 of one spin's d orbitals, and none of the other's, over 80% full.", "The easiest direction comes out as [−0.34 0 1]. Spins along b cost 0.015 meV per magnetic atom more, and along [0.21 0 1], the hardest, 0.428. The barrier between the first two is K = 0.016 MJ/m³. K is less than semilocal functionals usually miss by in an insulator, so which direction is easier isn't settled.", "In meV per magnetic atom, the energy along b less that along [−0.34 0 1] is made of +0.0039 from spin–orbit coupling in second variation and +0.0106 from the dipolar fields between the atoms (without a sample's shape). Half the change in each element's spin–orbit energy is Mg +0.0000, Cr +0.0056, Nb −0.0020, O +0.0003. That splits what two elements cause together equally between them, and would add up to the first part if second order were exact.", "Orbital moments are means over a site's atoms, projected on orthogonalised (Löwdin) atomic orbitals, in second variation, and positive where parallel to the atom's spin.", "The dipolar part is summed over the spin density of the run without spin–orbit coupling. It leaves out each atom's field on itself, taking an atom to be all the points that lie nearest to it. With touching spheres as the atoms, it would be +0.0105 meV per magnetic atom, in place of +0.0106.", "In its projected form, r²SCAN sees the spin density only along the direction that is being tested, so a tilt of the spins away from that direction has no exchange field. Symmetry lets the spins cant when they lie along some of these directions. The projected form leaves out the energy of that canting, which can exceed the whole anisotropy, and reverse its sign. Second variation in the multicollinear form, which includes canting but can also give an ion a false anisotropy, above all one of spin ½, would make the whole energy along b less that along [−0.34 0 1] −0.0087 meV per magnetic atom, in place of +0.0145, and b the easiest direction.", "The finest k-mesh has 480 points, with a smearing of 0.05 eV. The directions are compared by their free energies at that smearing. The PAW data and the cutoff, of 594 eV, are the defaults of the DFT code.", "The remaining notes are on the crystal's structure and ground state.", "The crystal's relaxation began in space group Cc with 26 atoms in the primitive cell, and ended within 0.03 Å of the higher symmetry of space group C2/c."]}, "run_times": {"this_property": ["r²SCAN single point (26 atoms, 60 k-points, spin-polarised): 80 s on 8 vCPUs (Intel Xeon).", "NumPy and SciPy, dipolar sum over the spin density: 18 s on 8 vCPUs (Intel Xeon).", "r²SCAN single point with force-theorem magnetic anisotropy, continued from the converged state, 3 runs (26 atoms, 60 k-points, spin-polarised): from 3.0 min to 14 min (480-point k-mesh for the non-self-consistent bands) on 8 vCPUs (Intel Xeon), summing to 29 min.", "Together these used 4.0 vCPU-hours."]}}